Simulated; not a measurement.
{"material": "amorphous Be₀.₇Si₀.₃O₁.₃ on monolayer WS₂", "family": "amorphous insulators on monolayer channels", "design": {"channel": "WS2", "host": "Be", "guest": "Si", "share": 0.3, "nitrogen": 0}, "what": "one periodic stack of amorphous Be₀.₇Si₀.₃O₁.₃ and monolayer WS₂, with two interfaces", "formula": "Be45W12H8O87S24Si19", "method": "A stack is periodic, with one perfect trigonal prismatic sheet of 12 formula units between the two faces of a film of the insulator. The film was melted and quenched alone by the learned potential PET-MAD, with every mass set to 25 u, and four hydrogens on each face, which extra anions balance (two H₂O in an oxide). Restraints kept it within 21 Å, the anions apart, and each hydrogen on an anion near its face. That potential, with D3's dispersion, laid the sheet on the film and set the stack's height. Then r²SCAN+rVV10 relaxed its atoms for up to about eight steps at Γ, and r²SCAN at one other k-point lined up the sheet and the film's middle by the potentials at their atoms. The insulator's edges are medians over 6 cells of the glass alone, which PET-MAD quenched and r²SCAN relaxed. They are from PBE0 with 1/ε∞ of exact exchange, in one snapshot of PET-MAD's zero-point and 300 K vibrations. The sheet is cut from the 2H crystal, as r²SCAN+rVV10 relaxes that. Its edges are the free sheet's in HSE06, each moved as spin–orbit coupling moves r²SCAN's. The code is our DFT code, but for the crystal, the spin–orbit shifts and the glass's ε∞, which are VASP's.", "check_against_measurements": {"summary": "This method failed its check, against 20 barriers for holes by photoemission on MoS₂ and WS₂ of one or more layers. A change of insulator was 1.31 eV off (root mean square), where 0.5 was allowed and predicting no change gives 1.28. The values were 1.0 eV off, and the worst, one each of TiO₂ and ZnO, 2.5 eV. Three changes of channel on silica were 0.95 eV off, against 0.57. Six conduction edges by internal photoemission were from 0.4 eV too low to 1.4 eV too high. These figures are from before hydrogen was tethered to the anions in the melt. The channel's gap, which the barrier for electrons subtracts, is unchecked, as are the density, the permittivity and the bonds.", "properties": {}}, "caveats": ["The barriers rest on the dipoles of the film's faces, which the potential and the assumed amount of hydrogen set, and the standard errors leave that out. The potential feels no long-range field, and nothing keeps a film unpolarised. So a stack's barriers are for the film's middle, between faces whose own can differ by 2 eV. An insulator that is grown on a sheet may meet it quite differently, and its screening of the sheet's gap isn't included.", "A stack has a gap if r²SCAN gives it over 0.3 eV at its one k-point. The others are averaged in, and the mean is unsound if they are the majority.", "By our own rule, a cell is partly crystallised if its cations' strongest Bragg peak is over half a perfect crystal's. Glassy ones have 0.15 to 0.4 of it, and some lie between.", "The hybrid's gaps of these glasses can miss those of real films by about 2 eV either way. Silica's is 9.9 eV against a measured 8.9 (Afanas'ev and Stesmans, 2000).", "The quick quench leaves defects in some films, such as molecules of water, or silicon with under four anions."], "this_stack": {"electron_barrier_ev": 3.266, "hole_barrier_ev": 3.2, "r2scan_gap_at_one_k_point_ev": 2.507}, "mean_of_all_stacks": {"electron_barrier_ev": 2.734, "hole_barrier_ev": 3.732, "percent_with_a_gap": 100.0}, "partly_crystallised": false, "strongest_bragg_peak_of_the_cations": 0.151, "closest_pair_across_without_hydrogen": {"atoms": "S–O", "angstrom": 3.14}, "hydrogens_on_no_anion": 0, "oxygens_with_two_or_more_hydrogens": 1, "silicons_with_under_four_anions": 0, "quench_ps": 15.0, "structure_from_learned_potential": {"lattice_angstrom": [[10.97, 0.0, 0.0], [-5.485, 9.5, 0.0], [0.0, 0.0, 27.086]], "sites_fractional": [["W", 0.1636, 0.6601, 0.0581], ["S", 0.8301, 0.3267, 0.0007], ["S", 0.8311, 0.3266, 0.1158], ["W", 0.3304, 0.9933, 0.0585], ["S", 0.9967, 0.6598, 0.0006], ["S", 0.9972, 0.6603, 0.1159], ["W", 0.1631, 0.1594, 0.0578], ["S", 0.8306, 0.8269, 0.0008], ["S", 0.8304, 0.8272, 0.1156], ["W", 0.3301, 0.4941, 0.0578], ["S", 0.9973, 0.1605, 0.0002], ["S", 0.997, 0.1603, 0.1153], ["W", 0.4968, 0.8269, 0.0584], ["S", 0.1636, 0.4934, 0.0002], ["S", 0.1636, 0.493, 0.1155], ["W", 0.4985, 0.3266, 0.0582], ["S", 0.1641, 0.9933, 0.0005], ["S", 0.1634, 0.9944, 0.1158], ["W", 0.6637, 0.6597, 0.0583], ["S", 0.331, 0.327, 0.0005], ["S", 0.331, 0.3274, 0.1145], ["W", 0.8301, 0.9937, 0.0579], ["S", 0.497, 0.6604, 0.0008], ["S", 0.4967, 0.6596, 0.1157], ["W", 0.6632, 0.1597, 0.0584], ["S", 0.3304, 0.8268, 0.0006], ["S", 0.33, 0.8265, 0.1161], ["W", 0.8303, 0.4934, 0.0585], ["S", 0.4969, 0.1596, 0.0006], ["S", 0.4969, 0.1602, 0.1162], ["W", 0.9974, 0.8267, 0.0582], ["S", 0.6643, 0.4933, 0.0009], ["S", 0.6638, 0.494, 0.1161], ["W", 0.9971, 0.3267, 0.0579], ["S", 0.6632, 0.9933, 0.0005], ["S", 0.6641, 0.9936, 0.1158], ["Be", 0.8816, 0.5472, 0.3606], ["O", 0.9222, 0.4112, 0.615], ["O", 0.801, 0.9845, 0.4825], ["O", 0.0344, 0.6622, 0.3735], ["O", 0.4221, 0.8937, 0.3562], ["Si", 0.2517, 0.6481, 0.4741], ["O", 0.9333, 0.2085, 0.3695], ["O", 0.1199, 0.3375, 0.7561], ["Be", 0.9307, 0.1233, 0.5071], ["O", 0.1514, 0.499, 0.6777], ["O", 0.2139, 0.3788, 0.3669], ["O", 0.6971, 0.3017, 0.7181], ["Be", 0.2195, 0.4952, 0.7273], ["Be", 0.0939, 0.3858, 0.4536], ["O", 0.7584, 0.7484, 0.4342], ["O", 0.2467, 0.2165, 0.6165], ["Be", 0.7034, 0.9865, 0.7686], ["O", 0.6675, 0.324, 0.8112], ["O", 0.7616, 0.5375, 0.6274], ["O", 0.7653, 0.2135, 0.444], ["Be", 0.7299, 0.6487, 0.6447], ["Be", 0.1787, 0.1731, 0.6669], ["O", 0.0982, 0.1853, 0.2992], ["O", 0.6157, 0.0677, 0.7684], ["Be", 0.967, 0.2823, 0.7397], ["O", 0.1701, 0.2925, 0.212], ["O", 0.1932, 0.008, 0.7867], ["Be", 0.8816, 0.527, 0.6052], ["O", 0.6597, 0.648, 0.9061], ["O", 0.8459, 0.4031, 0.3388], ["O", 0.3055, 0.8552, 0.6007], ["Be", 0.3987, 0.799, 0.5682], ["O", 0.2746, 0.1106, 0.4836], ["O", 0.5881, 0.3376, 0.3575], ["Be", 0.8821, 0.1832, 0.4276], ["Be", 0.7364, 0.7473, 0.7888], ["O", 0.3676, 0.7538, 0.5119], ["O", 0.0627, 0.1133, 0.5386], ["Si", 0.0876, 0.2169, 0.3582], ["O", 0.6922, 0.5925, 0.8159], ["O", 0.3746, 0.5021, 0.7231], ["Be", 0.8293, 0.7387, 0.3903], ["O", 0.1857, 0.8616, 0.3099], ["O", 0.4252, 0.9968, 0.2561], ["O", 0.5173, 0.003, 0.6683], ["Be", 0.9623, 0.782, 0.5596], ["O", 0.5071, 0.3154, 0.6571], ["O", 0.2745, 0.6891, 0.4154], ["Be", 0.5313, 0.2477, 0.5481], ["Be", 0.6379, 0.4406, 0.7984], ["Be", 0.4685, 0.9658, 0.4053], ["O", 0.7589, 0.0259, 0.6286], ["Be", 0.0531, 0.9712, 0.4114], ["O", 0.5562, 0.7767, 0.6728], ["O", 0.2603, 0.7184, 0.8471], ["O", 0.3544, 0.8658, 0.7556], ["Be", 0.4046, 0.2511, 0.6087], ["Be", 0.3084, 0.0544, 0.4381], ["O", 0.9612, 0.6306, 0.5604], ["Be", 0.6022, 0.135, 0.4552], ["O", 0.3582, 0.6323, 0.3285], ["O", 0.1223, 0.8964, 0.539], ["Be", 0.8702, 0.0808, 0.6709], ["Be", 0.9306, 0.3528, 0.3711], ["O", 0.8359, 0.7854, 0.5383], ["O", 0.1017, 0.6532, 0.477], ["Be", 0.7187, 0.051, 0.5787], ["Si", 0.5436, 0.2795, 0.7093], ["Si", 0.7138, 0.242, 0.7735], ["O", 0.0685, 0.3133, 0.5963], ["Be", 0.6359, 0.9106, 0.4753], ["O", 0.0173, 0.1326, 0.8243], ["Si", 0.2727, 0.5796, 0.8338], ["O", 0.5527, 0.9681, 0.4508], ["O", 0.1915, 0.9305, 0.408], ["Si", 0.7919, 0.8256, 0.4866], ["Si", 0.9824, 0.8918, 0.6644], ["O", 0.0175, 0.0561, 0.6663], ["Be", 0.4719, 0.002, 0.7333], ["Be", 0.5203, 0.6816, 0.6265], ["Be", 0.9411, 0.3228, 0.5658], ["Be", 0.633, 0.9483, 0.6675], ["O", 0.0415, 0.8427, 0.619], ["Si", 0.9528, 0.5574, 0.5067], ["O", 0.2359, 0.5971, 0.7738], ["O", 0.4281, 0.1224, 0.729], ["Si", 0.1202, 0.0214, 0.5066], ["Be", 0.2847, 0.0982, 0.747], ["O", 0.0816, 0.7319, 0.7856], ["Be", 0.4779, 0.6956, 0.5268], ["O", 0.5661, 0.5756, 0.6446], ["O", 0.401, 0.1072, 0.3264], ["Be", 0.5924, 0.4488, 0.619], ["O", 0.223, 0.4931, 0.4828], ["Be", 0.4757, 0.186, 0.3699], ["O", 0.3017, 0.3205, 0.8046], ["O", 0.4342, 0.6168, 0.8437], ["O", 0.4478, 0.6895, 0.5818], ["Be", 0.5283, 0.6266, 0.7036], ["Be", 0.6933, 0.337, 0.3192], ["Be", 0.3539, 0.9474, 0.3137], ["O", 0.1647, 0.4188, 0.8501], ["O", 0.3563, 0.4069, 0.2864], ["O", 0.5225, 0.3862, 0.7501], ["O", 0.0457, 0.8606, 0.7128], ["O", 0.0027, 0.2306, 0.4647], ["O", 0.7653, 0.5862, 0.3695], ["Si", 0.3569, 0.4896, 0.3375], ["O", 0.1143, 0.1192, 0.3927], ["O", 0.6315, 0.257, 0.5053], ["Si", 0.0308, 0.3777, 0.646], ["O", 0.0305, 0.4448, 0.4122], ["O", 0.4975, 0.5212, 0.3674], ["O", 0.8695, 0.2701, 0.7793], ["Si", 0.2313, 0.2646, 0.2625], ["O", 0.2648, 0.2162, 0.7168], ["O", 0.996, 0.936, 0.4662], ["Be", 0.1035, 0.6044, 0.4087], ["Be", 0.3596, 0.7366, 0.364], ["O", 0.6177, 0.2725, 0.2693], ["O", 0.5681, 0.4205, 0.4441], ["O", 0.3017, 0.1621, 0.2486], ["O", 0.8257, 0.1697, 0.5437], ["O", 0.9415, 0.2453, 0.6839], ["Si", 0.2363, 0.7486, 0.7879], ["Be", 0.7915, 0.2619, 0.5006], ["Be", 0.7102, 0.8224, 0.7011], ["O", 0.7566, 0.9817, 0.7145], ["Be", 0.67, 0.4086, 0.4775], ["O", 0.4658, 0.1106, 0.4195], ["O", 0.4411, 0.1272, 0.5902], ["O", 0.5165, 0.3673, 0.5705], ["O", 0.8209, 0.5303, 0.4753], ["Si", 0.137, 0.2876, 0.8124], ["O", 0.9673, 0.8531, 0.3675], ["O", 0.6082, 0.7663, 0.497], ["O", 0.934, 0.4043, 0.5188], ["Be", 0.8983, 0.9795, 0.8147], ["O", 0.551, 0.9686, 0.5727], ["Si", 0.4583, 0.0001, 0.6127], ["Si", 0.3593, 0.3625, 0.7486], ["O", 0.7354, 0.9053, 0.808], ["O", 0.9163, 0.8498, 0.797], ["Si", 0.1056, 0.8328, 0.3604], ["Si", 0.0569, 0.863, 0.7728], ["Be", 0.4486, 0.1464, 0.2727], ["O", 0.8131, 0.8009, 0.6622], ["Be", 0.1751, 0.8713, 0.5883], ["Be", 0.1346, 0.219, 0.5818], ["O", 0.6572, 0.7008, 0.7388], ["Si", 0.6024, 0.4727, 0.389], ["H", 0.6673, 0.253, 0.2442], ["H", 0.2357, 0.3281, 0.1848], ["H", 0.2341, 0.0641, 0.256], ["H", 0.3813, 0.9417, 0.2274], ["H", 0.7012, 0.731, 0.9266], ["H", 0.7113, 0.6077, 0.8512], ["H", 0.5038, 0.7114, 0.8337], ["H", 0.5703, 0.6346, 0.8944]]}, "structure_after_r2scan": {"lattice_angstrom": [[10.97, 0.0, 0.0], [-5.485, 9.5, 0.0], [0.0, 0.0, 27.086]], "sites_fractional": [["W", 0.1667, 0.6656, 0.0581], ["S", 0.8332, 0.3323, 0.0001], ["S", 0.8336, 0.332, 0.116], ["W", 0.3334, 0.9991, 0.0582], ["S", 0.0001, 0.6655, 0.0002], ["S", 0.0002, 0.6657, 0.1161], ["W", 0.1661, 0.1651, 0.0578], ["S", 0.8338, 0.8324, 0.0006], ["S", 0.8332, 0.8322, 0.1159], ["W", 0.3331, 0.4992, 0.0578], ["S", 0.9998, 0.1654, 0.9998], ["S", 0.9993, 0.1649, 0.1157], ["W", 0.4999, 0.8324, 0.0583], ["S", 0.1665, 0.4992, 0.9999], ["S", 0.1664, 0.4987, 0.1158], ["W", 0.5011, 0.3323, 0.0579], ["S", 0.1668, 0.9987, 0.0001], ["S", 0.1667, 0.9994, 0.1161], ["W", 0.6664, 0.665, 0.058], ["S", 0.3337, 0.3323, 0.9999], ["S", 0.3344, 0.3323, 0.115], ["W", 0.8332, 0.9992, 0.058], ["S", 0.4996, 0.666, 0.0004], ["S", 0.4997, 0.6652, 0.116], ["W", 0.6666, 0.1654, 0.0581], ["S", 0.3334, 0.8324, 0.0003], ["S", 0.3332, 0.8324, 0.1162], ["W", 0.8335, 0.4989, 0.0582], ["S", 0.5001, 0.1653, 0.0], ["S", 0.5004, 0.1657, 0.1161], ["W", 0.0005, 0.8323, 0.0582], ["S", 0.6673, 0.4986, 0.0002], ["S", 0.6668, 0.4988, 0.1161], ["W", 0.0, 0.332, 0.0579], ["S", 0.6662, 0.9986, 0.0001], ["S", 0.6669, 0.9991, 0.1161], ["Be", 0.8804, 0.5456, 0.3608], ["O", 0.9213, 0.4093, 0.6151], ["O", 0.7983, 0.9808, 0.4846], ["O", 0.0325, 0.6597, 0.3743], ["O", 0.4232, 0.8937, 0.3557], ["Si", 0.2515, 0.647, 0.4738], ["O", 0.9353, 0.2087, 0.3686], ["O", 0.1175, 0.3348, 0.7564], ["Be", 0.9309, 0.121, 0.5068], ["O", 0.1496, 0.4966, 0.678], ["O", 0.2151, 0.3778, 0.3663], ["O", 0.6943, 0.298, 0.7186], ["Be", 0.2176, 0.4921, 0.7272], ["Be", 0.0952, 0.3839, 0.4532], ["O", 0.7578, 0.7476, 0.4346], ["O", 0.2465, 0.2159, 0.6171], ["Be", 0.7021, 0.9841, 0.7694], ["O", 0.6648, 0.3196, 0.8117], ["O", 0.7613, 0.5353, 0.6273], ["O", 0.7647, 0.2127, 0.444], ["Be", 0.7306, 0.6457, 0.6461], ["Be", 0.1771, 0.1715, 0.6674], ["O", 0.1017, 0.184, 0.2987], ["O", 0.6121, 0.0631, 0.7686], ["Be", 0.9646, 0.2785, 0.7396], ["O", 0.1699, 0.3, 0.2133], ["O", 0.1959, 0.0073, 0.7897], ["Be", 0.8818, 0.5256, 0.605], ["O", 0.6665, 0.6649, 0.906], ["O", 0.8453, 0.4022, 0.3386], ["O", 0.3043, 0.8522, 0.6012], ["Be", 0.3971, 0.7964, 0.5682], ["O", 0.2768, 0.1089, 0.4845], ["O", 0.5868, 0.3372, 0.3563], ["Be", 0.8834, 0.1867, 0.4268], ["Be", 0.7345, 0.744, 0.7897], ["O", 0.3657, 0.7523, 0.5122], ["O", 0.063, 0.1124, 0.5387], ["Si", 0.0895, 0.2156, 0.3576], ["O", 0.6909, 0.589, 0.8168], ["O", 0.3726, 0.4988, 0.7233], ["Be", 0.8291, 0.7377, 0.3906], ["O", 0.1846, 0.8558, 0.3106], ["O", 0.4222, 0.995, 0.2559], ["O", 0.5167, 0.0001, 0.6685], ["Be", 0.9602, 0.7794, 0.5595], ["O", 0.5059, 0.3148, 0.6577], ["O", 0.2744, 0.688, 0.415], ["Be", 0.5285, 0.2452, 0.5479], ["Be", 0.6347, 0.4361, 0.7992], ["Be", 0.4685, 0.9652, 0.405], ["O", 0.7577, 0.0208, 0.6286], ["Be", 0.0531, 0.9703, 0.4116], ["O", 0.5561, 0.7746, 0.6732], ["O", 0.2579, 0.7166, 0.8465], ["O", 0.3506, 0.8618, 0.7545], ["Be", 0.4036, 0.2493, 0.6092], ["Be", 0.3093, 0.0537, 0.4381], ["O", 0.9622, 0.6294, 0.5604], ["Be", 0.6018, 0.1342, 0.4546], ["O", 0.3576, 0.6317, 0.3278], ["O", 0.1209, 0.8954, 0.54], ["Be", 0.8691, 0.0777, 0.6707], ["Be", 0.9335, 0.3534, 0.3692], ["O", 0.8328, 0.7817, 0.539], ["O", 0.1013, 0.6511, 0.4769], ["Be", 0.7179, 0.0478, 0.5787], ["Si", 0.5409, 0.2764, 0.7097], ["Si", 0.7106, 0.2375, 0.7739], ["O", 0.0678, 0.3115, 0.5964], ["Be", 0.6338, 0.9083, 0.4755], ["O", 0.0155, 0.1304, 0.825], ["Si", 0.2703, 0.5778, 0.8336], ["O", 0.5509, 0.9665, 0.451], ["O", 0.1921, 0.9288, 0.4085], ["Si", 0.7869, 0.8211, 0.4875], ["Si", 0.9842, 0.8912, 0.6651], ["O", 0.0156, 0.0544, 0.6656], ["Be", 0.4697, 0.9985, 0.7329], ["Be", 0.5186, 0.679, 0.6269], ["Be", 0.9394, 0.3207, 0.5658], ["Be", 0.6318, 0.945, 0.6674], ["O", 0.0398, 0.8377, 0.6201], ["Si", 0.9529, 0.5556, 0.5065], ["O", 0.2332, 0.5941, 0.7735], ["O", 0.4249, 0.1185, 0.7286], ["Si", 0.1211, 0.0205, 0.5069], ["Be", 0.2818, 0.0936, 0.7478], ["O", 0.0787, 0.7292, 0.7849], ["Be", 0.4738, 0.6913, 0.527], ["O", 0.5669, 0.5745, 0.6447], ["O", 0.397, 0.1069, 0.3256], ["Be", 0.5917, 0.4479, 0.6187], ["O", 0.2235, 0.4921, 0.4826], ["Be", 0.4735, 0.1856, 0.3688], ["O", 0.2995, 0.319, 0.8053], ["O", 0.4312, 0.6137, 0.8434], ["O", 0.4445, 0.6853, 0.5822], ["Be", 0.5258, 0.6246, 0.7047], ["Be", 0.6932, 0.3367, 0.3184], ["Be", 0.3516, 0.9467, 0.3134], ["O", 0.1614, 0.4175, 0.8501], ["O", 0.3599, 0.4081, 0.2864], ["O", 0.5196, 0.3819, 0.751], ["O", 0.0587, 0.8732, 0.7133], ["O", 0.0016, 0.2286, 0.4645], ["O", 0.7648, 0.5853, 0.3696], ["Si", 0.3583, 0.4901, 0.3373], ["O", 0.1152, 0.118, 0.3926], ["O", 0.6305, 0.2555, 0.5056], ["Si", 0.0295, 0.3754, 0.6459], ["O", 0.0305, 0.4424, 0.4116], ["O", 0.498, 0.5226, 0.368], ["O", 0.8661, 0.2641, 0.7793], ["Si", 0.2341, 0.2674, 0.2621], ["O", 0.2612, 0.2121, 0.7177], ["O", 0.9975, 0.9364, 0.4665], ["Be", 0.1032, 0.6018, 0.4082], ["Be", 0.3593, 0.7364, 0.3633], ["O", 0.6172, 0.2704, 0.2688], ["O", 0.5678, 0.4174, 0.4436], ["O", 0.3074, 0.1694, 0.2455], ["O", 0.824, 0.1686, 0.5443], ["O", 0.9399, 0.2425, 0.6838], ["Si", 0.2334, 0.7456, 0.7873], ["Be", 0.7902, 0.2598, 0.5007], ["Be", 0.7099, 0.8198, 0.7026], ["O", 0.7568, 0.9793, 0.7154], ["Be", 0.6696, 0.4066, 0.4773], ["O", 0.4663, 0.1107, 0.4186], ["O", 0.4397, 0.125, 0.5908], ["O", 0.5147, 0.365, 0.5706], ["O", 0.8206, 0.5286, 0.4754], ["Si", 0.1346, 0.2858, 0.8129], ["O", 0.9675, 0.852, 0.3679], ["O", 0.604, 0.762, 0.4969], ["O", 0.934, 0.4027, 0.5189], ["Be", 0.897, 0.9777, 0.8148], ["O", 0.5499, 0.9659, 0.5731], ["Si", 0.457, 0.9975, 0.6128], ["Si", 0.3568, 0.3592, 0.7493], ["O", 0.7338, 0.9026, 0.8091], ["O", 0.9159, 0.8488, 0.7961], ["Si", 0.1053, 0.8305, 0.3611], ["Si", 0.0596, 0.8648, 0.7736], ["Be", 0.4481, 0.1461, 0.272], ["O", 0.815, 0.7961, 0.6657], ["Be", 0.1723, 0.8652, 0.5887], ["Be", 0.1346, 0.2177, 0.5819], ["O", 0.6529, 0.6975, 0.7403], ["Si", 0.602, 0.4715, 0.3886], ["H", 0.6675, 0.2537, 0.2431], ["H", 0.2371, 0.3541, 0.1881], ["H", 0.2373, 0.0699, 0.2454], ["H", 0.3817, 0.9379, 0.2273], ["H", 0.7099, 0.7608, 0.9173], ["H", 0.7118, 0.6051, 0.852], ["H", 0.5022, 0.709, 0.8345], ["H", 0.5721, 0.6399, 0.8959]]}, "definitions": "The barrier for holes is the channel's valence edge less the insulator's, and that for electrons is the insulator's conduction edge less the channel's. By our own rule, the glass's valence edge passes over one filled level for every 20 anions, which in oxides usually puts it 0.2 to 0.7 eV under the highest, and with nitrogen can put it further. Its conduction edge passes over up to as many empty levels that are spread over fewer than ten atoms.", "run_times": ["r²SCAN and HSE06 on the channel in our DFT code, 2 runs (3 to 12 atoms): 22 to 28 s each on 16 vCPUs (AMD EPYC, Intel Xeon).", "melt, quench and vibrations of the glass with PET-MAD, 6 runs (138 atoms): 3,272 to 3,628 s each on 4 vCPUs (AMD EPYC).", "r²SCAN relaxation of the glass in our DFT code, 6 runs (138 atoms): 117 to 315 s each on 16 vCPUs (AMD EPYC).", "levels of the glass in our DFT code, once with HSE06 and twice with dielectric-dependent PBE0, 6 runs (138 atoms): 166 to 280 s each on 16 vCPUs (AMD EPYC, Intel Xeon).", "melt and quench of the film with PET-MAD, 16 runs (159 atoms): 1,668 to 4,202 s each on 4 vCPUs (AMD EPYC, Intel Xeon).", "relaxation of the sheet on the film with PET-MAD and D3, 16 runs (195 atoms): 290 to 954 s each on 4 vCPUs (AMD EPYC, Intel Xeon).", "r²SCAN+rVV10 relaxation of the stack in our DFT code, 16 runs (195 atoms): 58 to 148 s each on 16 vCPUs (AMD EPYC, Intel Xeon)."]}